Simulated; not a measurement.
{"formula": "Rb4VF6", "space_group": "R-3c", "property": "electric field gradients and quadrupole couplings", "method": {"name": "r²SCAN+U (U = 1 eV on V)", "program": "dft", "known_error": "In our tests on 74 crystals, none a known magnet or with a U, 83 quadrupole couplings lay typically 10% from the measured ones, but small ones can be far off, and in four salts with nearly degenerate d orbitals Fe's Mössbauer splittings were mostly 1.6 to 3 times too large."}, "notes": ["The gradients are for atoms at rest. Vzz is the tensor's principal value of largest size. A coupling is the size of eQVzz/h, for the isotope's tabulated quadrupole moment Q (Stone, IAEA, INDC(NDS)-0833, 2021). A site's number counts its element's sites in the structure's order.", "The gradients are those of the magnetic state, whose order, uneven filling of the orbitals or slight distortion can give a site a gradient or an asymmetry that the structure's symmetry forbids. Where it makes a site's atoms differ, the largest is given. An NQR line leaves out the hyperfine field of that order, which would split it.", "The remaining notes are on the crystal's structure and ground state.", "In our tests on five chlorides and bromides, the gap in r²SCAN with a U was up to 1.5 eV too narrow. We have tested no fluoride, whose gap may be several eV too narrow.", "r²SCAN+U can choose the wrong magnetic order, or give one to a crystal that really has none."], "caution": "The crystal's structure or ground state is in some doubt; see the notes after the results.", "values": {"sites": {"Rb1": {"Vzz_1e21_V_per_m2": -13.2, "asymmetry": 0.0, "isotope": "87Rb", "quadrupole_coupling_size_MHz": 42.6, "highest_NQR_line_MHz": 21.3}, "Rb2": {"Vzz_1e21_V_per_m2": -6.05, "asymmetry": 0.14, "isotope": "87Rb", "quadrupole_coupling_size_MHz": 19.5, "highest_NQR_line_MHz": 9.8}, "V": {"Vzz_1e21_V_per_m2": 0.102, "asymmetry": 0.0, "Vzz_axis": "along c", "isotope": "51V", "quadrupole_coupling_size_MHz": 0.128, "highest_NQR_line_MHz": 0.027}, "F": {"Vzz_1e21_V_per_m2": 4.14, "asymmetry": 0.16}}}, "structure": {"cell": {"a": 10.486, "c": 13.283}, "sites": [["Rb", "6a", 0, 0, 0.25], ["Rb", "18e", 0.3646, 0, 0.25], ["V", "6b", 0, 0, 0], ["F", "36f", 0.0207, 0.1734, 0.408]], "relaxed_in": "r²SCAN+U (U = 1 eV on V)", "starting_structure": "a calculated one from the Alexandria database"}, "ground_state": {"method": "r²SCAN+U", "program": "dft", "energy_above_hull_meV_per_atom": 14, "magnetic_order": "antiferromagnetic", "kind_of_order_is_decided_in_this_method": false}, "notes_on_the_results": {"notes": ["By Löwdin's projections, V's d orbitals hold 3.52 electrons, and dxy + dx²−y² − (dxz + dyz)/2 − dz² is 0.00, with z along the axis of Vzz. These counts move charge from anions to cations, so they compare only between sites with like neighbours, and to about 0.03 electron. A positive imbalance makes Vzz more positive, but uneven p orbitals, which aren't counted, often outweigh it.", "The remaining notes are on the crystal's structure and ground state.", "The magnetic order is undecided, since the lowest states are too close to rank with confidence.", "The gap depends on the order: in r²SCAN+U and on the same k-points, another state, with a net moment of 3.0 μB per formula unit, has a gap that is 0.05 eV narrower."]}, "run_times": {"this_property": ["r²SCAN+U single point with electric field gradients (22 atoms, 108 k-points, spin-polarised): 43 s on 16 vCPUs (Intel Xeon).", "r²SCAN+U single point (22 atoms, 108 k-points, spin-polarised): 50 s on 16 vCPUs (Intel Xeon).", "Together these used 25 vCPU-minutes."]}}